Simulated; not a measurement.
{"formula": "ErNiSi2", "space_group": "Cmcm", "property": "plasma frequency and Fermi velocity", "method": {"name": "r²SCAN", "program": "Our DFT code and BoltzTraP2 26.3.1", "known_error": "In our tests on 28 metals, its plasma frequencies missed the measured ones by 13% in the median and were mostly too high, most of all in the magnets Fe and FeSn, at 1.7 and 2.6 times the measured."}, "notes": ["BoltzTraP2 interpolated the bands from 675 irreducible k-points. The sums over the Fermi surface are at 300 K, without spin–orbit coupling. The plasma frequency is Drude's, unscreened. All electrons are taken to have one mean free path λ, which isn't calculated. Correlations that make electrons heavier are left out.", "The remaining notes are on the crystal's structure and ground state.", "Er is calculated as trivalent, with its 4f electrons held in the core, so their moment and levels are left out. Its PAW file is pslibrary's, regenerated with an added f projector that was set by agreement with VASP."], "values": {"plasma_frequency_eV": 4.8, "rms_fermi_velocity_1e5_m_per_s": 6.47, "resistivity_times_mean_free_path_1e-16_ohm_m2": 14.7, "lowest_plasma_frequency_eV": 3.92, "highest_plasma_frequency_eV": 5.24, "resistivity_times_mean_free_path_along_best_axis_1e-16_ohm_m2": 12.4, "resistivity_times_mean_free_path_along_worst_axis_1e-16_ohm_m2": 20.8}, "structure": {"cell": {"a": 3.924, "b": 16.383, "c": 3.922}, "sites": [["Er", "4c", 0, 0.1061, 0.25], ["Ni", "4c", 0, 0.3235, 0.25], ["Si", "4c", 0, 0.46, 0.25], ["Si", "4c", 0, 0.7496, 0.25]], "relaxed_in": "r²SCAN", "starting_structure": "a measured one from the Crystallography Open Database"}, "ground_state": {"method": "r²SCAN", "program": "our DFT code", "energy_above_hull_meV_per_atom": 0, "magnetic_order_without_4f_moments": "none"}, "notes_on_the_results": {"notes": ["The plasma frequency is 5.24 eV along c, 5.12 along a and 3.92 along b, with a root mean square of 4.80.", "The resistivity times λ is 12.4 × 10⁻¹⁶ Ω m² along c, 13.2 along a and 20.8 along b, with a harmonic mean of 14.7."]}, "run_times": {"this_property": ["Our DFT code, r²SCAN single point with band energies (8 atoms, 360 k-points, bands at 110 k-points): 14 s on 4 vCPUs (AMD EPYC).", "Our DFT code, r²SCAN single point with band energies, 4 runs (8 atoms, 360 k-points): from 8 s (bands at 292 k-points) to 13 s (bands at 320 k-points) on 16 vCPUs, summing to 41 s.", "BoltzTraP2, band interpolation and Boltzmann transport, 3 runs (8 atoms, 5 bands): from 7 s (110 irreducible k-points) to 8 s (675 irreducible k-points) on 4 vCPUs (Intel Xeon), summing to 22 s.", "Together these used 13 vCPU-minutes."]}}